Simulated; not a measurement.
{"formula": "LiCaGe2", "space_group": "Pnma", "property": "optical response and colour of a metal", "method": {"name": "r²SCAN", "program": "dft", "known_error": "In our tests on 21 metals, its reflectance near 633 nm missed the measured one by 4 percentage points in the median, but by 19 to 28 in copper, TiN and AuAl₂, and in an earlier test by 38 in VN."}, "notes": ["The spectrum is that of independent particles, without local fields or spin–orbit coupling. The free electrons' damping isn't calculated, but taken as 0.1 eV. The transitions between bands are smeared by 0.1 eV, and their lifetimes, which would smooth peaks and dips, are left out.", "A reflectance is a flat surface's at normal incidence, and the colour is that of its mirror reflection in daylight. They and ε are means over polarisations. The film is free-standing and has that mean ε, and the sunlight is AM1.5G. The sphere is far smaller than the wavelength, and a value for a range is a mean over photon energy. The dip is the lowest clear local minimum from 390 to 750 nm, and its place is only rough.", "The lowest plasmon is taken as the first energy at which ε₁ rises through zero with an ε₂ under 2, or under 5 if that zero is sharp. The strongest peak of energy loss can lie far higher. Over 8 eV ε₁ often grazes zero, so the plasmon can be many eV wide, and another zero could have counted. Its energy hasn't been tested against measurement."], "structure": {"cell": {"a": 8.03, "b": 3.907, "c": 10.704}, "sites": [["Li", "4c", 0.0065, 0.25, 0.1112], ["Ca", "4c", 0.3681, 0.25, 0.8642], ["Ge", "4c", 0.2721, 0.25, 0.5637], ["Ge", "4c", 0.3383, 0.25, 0.1783]], "relaxed_in": "r²SCAN", "starting_structure": "a measured one from the Crystallography Open Database"}, "values": {"unscreened_plasma_energy_of_free_electrons_eV": 2.78, "least_unscreened_plasma_energy_over_polarisations_eV": 2.06, "polarisation_of_plasmon_and_onset": "along b", "lowest_plasmon_eV": 13.71, "interband_onset_eV": null, "reflectance_percent": {"450 nm": 42, "550 nm": 37, "633 nm": 33, "650 nm": 33}, "permittivity_at_633_nm": {"ε1": 8.4, "ε2": 8.0}, "dip_in_reflectance": {"wavelength_nm": 630, "reflectance_percent": 33}, "interband_ε2": {"0.5 eV": 21, "0.75 eV": 18, "1 eV": 12, "1.25 eV": 6.8, "1.5 eV": 8.3, "2 eV": 7.7, "3 eV": 14, "5 eV": 8.6}, "colour_CIELAB": {"L*": 68, "a*": -4, "b*": -6, "C*": 7}, "sunlight_absorbed_by_an_opaque_piece_percent": 60, "daylight_through_a_10_nm_film_percent": 38, "width_of_hyperbolic_range_eV": 0.0, "absorption_of_a_small_sphere_in_water_um2_per_um3": {"400 to 700 nm": 11, "700 to 1350 nm": 7.5}, "mean_interband_ε2_from_800_to_2500_nm": 13}, "ground_state": {"method": "r²SCAN", "program": "dft", "energy_above_hull_meV_per_atom": 0, "magnetic_order": "none"}, "notes_on_the_results": {"notes": ["The free electrons' plasma energy is 2.78 eV (2.2 along a, 3.8 along b and 2.1 along c). The plasmon is given for light polarised along b, where the crystal conducts best. That polarisation's ε₁ first rises through zero at 0.87 eV, but with an ε₂ of 6.2 that is too damped to count as a plasmon. The lowest zero that is sharp, or has little loss, is the plasmon at 13.71 eV.", "Up to 8 eV, the mean ε₂ of the transitions between bands has local peaks of 23 at 0.6 eV and 16 at 2.6 eV. For light polarised along b, the ε₂ of the transitions between bands is already over 1 at 0.3 eV, the lowest energy that is looked at, so no onset is given. A clear window, in which it stays under 1 just above the plasmon, is looked for only where the plasmon lies under 5 eV.", "At 633 nm, depending on the polarisation, it reflects 32% along a, 36% along b and 31% along c, a contrast of 5 points.", "Between 0.5 and 5 eV, a small sphere of it in water absorbs with its most prominent peak at 1.20 eV, where its cross-section for each volume is 8.3 μm² per μm³ and ε is −2.4 + 8.7i for the polarisation that absorbs most. By 5 eV that cross-section has risen further, to 58. The sphere's plasmon needs ε₁ near −3.5 and a small ε₂.", "From 3.42 eV to 4.96 eV, ε₁ is negative for one polarisation and positive for another, and that is the widest of several such stretches. But to count as hyperbolic it has to be larger in size than ε₂ in both, and no such range is 0.05 eV wide. Within that stretch it comes nearest at 4.16 eV, where ε is 2.2 + 7.3i along a, −8.5 + 13i along b and 4.9 + 10i along c."]}, "run_times": {"this_property": ["r²SCAN single point with independent-particle optics (16 atoms, 168 k-points, 116 empty bands): 26 min on 4 vCPUs (AMD EPYC)."]}}